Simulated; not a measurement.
{"formula": "Ca2Pt4ZnGa3", "space_group": "P-4m2", "property": "Bader charges", "method": {"name": "r²SCAN, with Bader's analysis of the density", "program": "our DFT code", "known_error": "In our tests on over 100 crystals, our DFT code's and VASP's mean charges of an element differed by 0.01 e in the median, and by about 0.3 e at most, in perchlorates, where our DFT code's match a calculation with all the electrons."}, "notes": ["Sites are numbered by element in the order of the structure's list, and are given only where an element's atoms differ by 0.05 e or more.", "A Bader charge is not an oxidation state: in a salt it's usually smaller, and in an alloy it also counts how the atoms share the space.", "Our own script averages the atoms' charges, and gives any maximum of the density on a bond between two like atoms of a non-metal or metalloid to those atoms.", "Electrons between the atoms, as in an electride, count as an atom's unless the density has a maximum there.", "The values leave out spin–orbit coupling."], "values": {"mean_charges_e": {"Ca": 1.46, "Pt": -1.19, "Zn": 0.4, "Ga": 0.47}, "charges_of_unlike_sites_e": {"Pt1": -0.89, "Pt2": -0.89, "Pt3": -1.48}, "mean_basin_volumes_Å3": {"Ca": 13.4, "Pt": 25.0, "Zn": 13.7, "Ga": 14.6}}, "structure": {"cell": {"a": 4.113, "c": 10.909}, "sites": [["Ca", "2g", 0, 0.5, 0.253], ["Pt", "1a", 0, 0, 0], ["Pt", "1b", 0.5, 0.5, 0], ["Pt", "2g", 0, 0.5, 0.6393], ["Zn", "1c", 0.5, 0.5, 0.5], ["Ga", "1d", 0, 0, 0.5], ["Ga", "2g", 0, 0.5, 0.8664]], "relaxed_in": "r²SCAN", "starting_structure": "a calculated one from the Alexandria database"}, "ground_state": {"method": "r²SCAN", "program": "our DFT code", "energy_above_hull_meV_per_atom": 0, "magnetic_order": "none"}, "run_times": {"this_property": ["Our DFT code, r²SCAN single point with Bader charges (10 atoms, 486 k-points): 44 s on 4 vCPUs (AMD EPYC)."]}}